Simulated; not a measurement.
{"formula": "MgZn12Ga6", "space_group": "R-3", "property": "relaxed structure and formation energy", "method": {"name": "r²SCAN", "program": "dft", "known_error": "On alloys and other crystals with few anions or none in our tests, it missed measured formation enthalpies by 0.05 eV per atom and volumes by 1.5% on average. Its competing phases and elements may have used any of our builds. Put on one zero, their energies agreed within 0.13 meV per atom in nine of ten, but about one magnetic run in fifty ended in another state."}, "notes": ["A learned potential took the relaxation's first steps, and DFT finished it. No distortion of lower symmetry was looked for, except any that an order of spins or orbitals brings, so the crystal may be unstable against one.", "The hull is built from a list of measured and predicted phases of these elements, in the same method. Most of those were relaxed by a learned potential and then loosely by DFT, which in a few left the potential's cell as it was.", "The states at the Fermi level are averaged over about 0.1 eV.", "A label such as Zn1 counts that element's sites, in the structure's order.", "The formation energy is relative to hcp Mg, hcp Zn and α-Ga.", "Our list of phases has no other structure of this formula, so none was compared."], "caution": "Some of these results are doubtful; see the notes after them.", "structure": {"cell": {"a": 12.286, "c": 6.806}, "sites": [["Mg", "3a", 0, 0, 0], ["Zn", "18f", 0.019, 0.1408, 0.6665], ["Zn", "18f", 0.0704, 0.561, 0.6626], ["Ga", "18f", 0.0337, 0.2762, 0.3398]], "relaxed_in": "r²SCAN", "before_relaxation": {"source": "a calculated one from the Alexandria database", "space_group": "R-3", "cell": {"a": 12.677, "c": 6.742}, "sites": [["Mg", "3a", 0, 0, 0], ["Zn", "18f", 0.0188, 0.1402, 0.6665], ["Zn", "18f", 0.0722, 0.5611, 0.6622], ["Ga", "18f", 0.0349, 0.2771, 0.3424]]}}, "values": {"formation_energy_eV_per_atom": 0.063, "energy_above_hull_meV_per_atom": 91, "cohesive_energy_eV_per_atom": 1.85, "band_gap_eV": 0.0, "states_at_fermi_level_per_eV_per_atom": 0.28, "unenhanced_sommerfeld_coefficient_mJ_per_K2_per_mol_of_atoms": 0.65, "density_g_per_cm3": 6.87, "volume_Å3_per_atom": 15.61, "magnetic_order": "none", "dimensions_of_bonding": 3, "is_polar": false, "nearest_neighbours_Å": {"Zn–Ga": 2.73, "Zn–Zn": 2.75, "Mg–Zn": 2.79}, "neighbours": {"Mg": "12 Zn (6 at 2.79 and 6 at 2.82 Å) [cuboctahedron]", "Zn1": "4 Ga at 2.73 to 2.87 Å, 7 Zn (1 at 2.76, 2 at 2.79 and 4 at 2.82 Å) and 1 Mg at 2.79 Å [cuboctahedron]", "Zn2": "6 Zn (1 at 2.75, 1 at 2.76 and 4 at 2.82 Å), 5 Ga at 2.79 to 2.86 Å and 1 Mg at 2.82 Å [cuboctahedron]", "Ga": "9 Zn at 2.73 to 2.87 Å and 3 Ga (2 at 2.83 and 1 at 2.84 Å) [cuboctahedron]"}, "shortest_distances_of_other_pairs_Å": {"Mg–Ga": 3.95}, "lowest_mixture_of_other_formulas": [{"formula": "Mg2Zn11", "space_group": "Pm-3", "share_of_atoms": 0.342, "formation_energy_eV_per_atom": -0.084, "structure_is_from": "the Materials Project"}, {"formula": "Zn", "share_of_atoms": 0.342}, {"formula": "Ga", "share_of_atoms": 0.316}], "energy_above_that_mixture_meV_per_atom": 91}, "notes_on_the_results": {"notes": ["In a separate calculation of its elastic constants at 0 K, a strain lowered the structure's energy, so it came out mechanically unstable. These values are for it undistorted.", "No lower state came from starting with parallel spins."]}, "run_times": {"relaxation_and_ground_state": ["The learned potential PET-MAD, first guess at the structure, which DFT may not use (19 atoms): 14 s on 4 vCPUs (AMD EPYC).", "r²SCAN single point, 2 runs (19 atoms): 16 s (108 k-points, light settings) and 35 s (32 k-points, spin-polarised) on 4 vCPUs (Intel Xeon).", "r²SCAN single point, 3 runs (19 atoms): from 5 s (108 k-points, spin-polarised, light settings) to 25 s (320 k-points) on 16 vCPUs, summing to 39 s.", "r²SCAN relaxation, 2 runs (19 atoms): 17 s (320 k-points, 8 steps) and 79 s (135 k-points, 16 steps) on 16 vCPUs.", "r²SCAN single point with band energies (19 atoms, 175 k-points, bands at 154 k-points): 24 s on 16 vCPUs (Intel Xeon).", "Together these used 47 vCPU-minutes."]}}